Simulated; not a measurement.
{"formula": "CrIr4CuGa2", "space_group": "P4/mmm", "property": "magnetic ground state among collinear orders", "method": {"name": "r²SCAN", "program": "dft", "known_error": "On metals of V to Ni other than oxides and halides in our tests, it told rightly whether a magnet has a net moment or is an antiferromagnet in 82 of 96, made strong magnets' net moments 14% too large on average, and gave moments to 13 of 22 that have no magnetic order. Its competing phases and elements may have used any of our builds. Put on one zero, their energies agreed within 0.13 meV per atom in nine of ten, but about one magnetic run in fifty ended in another state."}, "notes": ["The moments are spins alone, and a site's is that within a sphere whose radius is about 0.4 of its atom's shortest bond.", "The values with spin–orbit coupling rest on a further run, with no atom moved and the spins started along c. All the others leave it out.", "r²SCAN puts the magnetic metals Cr, Fe and Co too low in energy beside many of their compounds, so one that has been made can seem unstable, most of all where that element is among its competing phases.", "Plain r²SCAN's moments in the antiferromagnetic metals that we tested were about right where the measured ones are large, but 1 to 2 μB too high where those are about 2 μB or less. Plain r²SCAN also gives moments, small or large, to many metals that have no magnetic order."], "caution": "Some of these results are doubtful; see the notes after them.", "structure": {"cell": {"a": 4.234, "c": 6.02}, "sites": [["Cr", "1a", 0, 0, 0], ["Ir", "4i", 0, 0.5, 0.2489], ["Cu", "1d", 0.5, 0.5, 0.5], ["Ga", "1b", 0, 0, 0.5], ["Ga", "1c", 0.5, 0.5, 0]], "relaxed_in": "r²SCAN", "starting_structure": "a calculated one from the Open Quantum Materials Database"}, "values": {"magnetic_order": "antiferromagnetic", "kind_of_order_is_decided_in_this_method": true, "net_moment_μB_per_formula_unit": 0.0, "site_moments_μB": {"Cr": [2.44, -2.44]}, "with_spin_orbit": {"sizes_of_spin_moments_μB": {"Cr": 2.44}}, "without_it_on_the_same_k_points": {"sizes_of_spin_moments_μB": {"Cr": 2.45}}, "list_of_orders": [{"order": "the ground state's order (spins opposed in half of the Cr–Cr pairs at 4.23 Å and all at 6.03 Å)", "energy_meV_per_magnetic_atom": -28}, {"order": "spins opposed in half of the Cr–Cr pairs at 4.23 Å and none at 6.03 Å", "energy_meV_per_magnetic_atom": -24}, {"order": "spins opposed in all of the Cr–Cr pairs at 4.23 Å and all at 6.03 Å", "energy_meV_per_magnetic_atom": -22}, {"order": "spins opposed in all of the Cr–Cr pairs at 4.23 Å and none at 6.03 Å", "energy_meV_per_magnetic_atom": -21}, {"order": "parallel spins", "energy_meV_per_magnetic_atom": 0}]}, "ground_state": {"method": "r²SCAN", "program": "dft", "energy_above_hull_meV_per_atom": 16}, "notes_on_the_results": {"notes": ["By their coarse meshes of k-points, the list's energies can be several meV off.", "Spins are opposed in half of the Cr–Cr pairs at 4.23 Å and in all at 5.99 Å. The spins form alternating (101) layers, 3.5 Å apart.", "This is the lowest state found from seven collinear starts. The list's distances and energies, per Cr, are from rougher runs with fewer k-points, on the structure relaxed from parallel spins. With the two compared states relaxed and with the full k-points, this state lies 29 meV per Cr below parallel spins. The list leaves out further states, from −6.8 up."]}}